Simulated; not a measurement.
{"formula": "GeSi", "space_group": "Pmma", "property": "phonon spectrum", "method": {"name": "harmonic phonons by finite displacements in r²SCAN", "program": "The DFT code for the forces and phonopy 4.13 for the dynamical matrices, with our own scripts for the force constants, their interpolation and the sums", "known_error": "In our tests of r²SCAN on insulators without moments, the highest optical frequency at Γ, without any longitudinal shift, was typically 1.3% from the measured one (91 crystals) and the entropy at 298 K 1.2% (62), with nine in ten within about 6 and 4%, but one soft polar mode was 30% too low. Those tests had phonopy's usual interpolation, and not this one, which hasn't been tested against measurement. It's least sure for the softest sound waves, which it can make too stiff or too soft, and so for the displacements, above all in layers, chains or molecules."}, "notes": ["The force constants are from frozen waves at 9 distinct wavevectors, on a superlattice that is at least 11 Å across.", "The LO–TO splitting is from Born charges and ε∞ found by perturbation theory with r²SCAN.", "The sums over the modes are given whether or not the crystal survives to each temperature, and leave out anharmonicity and thermal expansion.", "An instability between the calculated wavevectors could be missed, as could a weak one to a uniform strain.", "The Debye temperature is that of a Debye spectrum with the same mean frequency, and can lie far from the usual one, which rests on the sound waves.", "Wavevectors q are in the reciprocal axes of the conventional cell."], "values": {"has_imaginary_modes": false, "highest_frequency_cm-1": 486, "optical_frequencies_at_gamma_cm-1": [109, 121, 269, 283, 331, 371, 422, 461, 486], "frequencies_at_zone_boundary_cm-1": {"q = (0, 1/2, 1/2)": [68, 76, 93, 113, 242, 260, 287, 310, 357, 423, 452, 486], "q = (0, 0, 1/2)": [78, 94, 96, 128, 151, 202, 280, 342, 370, 403, 463, 468], "q = (1/2, 0, 1/2)": [82, 82, 83, 83, 259, 259, 324, 324, 399, 399, 440, 440], "q = (0, 1/2, 0)": [84, 127, 139, 163, 183, 220, 277, 300, 364, 387, 452, 470], "q = (1/2, 1/2, 0)": [94, 94, 128, 128, 263, 263, 310, 310, 390, 390, 435, 435], "q = (1/2, 0, 0)": [102, 102, 134, 134, 219, 219, 309, 309, 388, 388, 435, 435], "q = (1/2, 1/2, 1/2)": [129, 129, 166, 166, 240, 240, 281, 281, 377, 377, 427, 427]}, "dispersion_cm-1": {"(ζ, 0, 0)": {"ζ = 0": [0, 0, 0, 109, 122, 269, 283, 331, 371, 422, 461, 486], "ζ = 1/8*": [35, 42, 64, 110, 148, 262, 275, 331, 371, 418, 451, 481], "ζ = 1/4*": [65, 81, 110, 111, 194, 255, 257, 330, 374, 409, 433, 468], "ζ = 3/8*": [88, 109, 113, 137, 209, 237, 279, 325, 379, 398, 427, 450], "ζ = 1/2": [102, 102, 134, 134, 219, 219, 309, 309, 388, 388, 435, 435]}, "(0, ζ, 0)": {"ζ = 0": [0, 0, 0, 109, 122, 269, 283, 331, 371, 422, 461, 486], "ζ = 1/8*": [35, 42, 67, 124, 126, 262, 282, 321, 369, 417, 456, 484], "ζ = 1/4*": [62, 81, 123, 129, 155, 247, 280, 303, 366, 406, 451, 478], "ζ = 3/8*": [79, 112, 136, 164, 166, 230, 278, 297, 364, 393, 450, 472], "ζ = 1/2": [84, 127, 139, 163, 183, 220, 277, 300, 364, 387, 452, 470]}, "(0, 0, ζ)": {"ζ = 0": [0, 0, 0, 109, 122, 269, 283, 331, 371, 422, 461, 486], "ζ = 1/8*": [29, 30, 47, 109, 123, 262, 282, 333, 370, 419, 461, 484], "ζ = 1/4*": [55, 57, 91, 109, 126, 243, 281, 337, 370, 413, 461, 477], "ζ = 3/8*": [72, 79, 104, 128, 130, 219, 280, 341, 370, 406, 462, 470], "ζ = 1/2": [78, 94, 96, 128, 151, 202, 280, 342, 370, 403, 463, 468]}}, "density_of_states": {"bin_width_cm-1": 25, "percent_of_modes": [0, 0, 2, 9, 11, 9, 3, 2, 4, 7, 6, 6, 6, 2, 5, 7, 7, 7, 6, 2]}, "mean_frequency_cm-1": 263, "mean_frequency_by_element_cm-1": {"Ge": 193, "Si": 333}, "debye_temperature_of_the_mean_frequency_K": 505, "widest_gap_cm-1": 15, "branch_groups": [{"branches": 8, "range_cm-1": [0, 342], "kinetic_energy_percent": {"Ge": 69, "Si": 31}}, {"branches": 4, "range_cm-1": [357, 486], "kinetic_energy_percent": {"Si": 89, "Ge": 11}}], "zero_point_energy_meV_per_atom": 49.0, "vibrational_free_energy_meV_per_atom": {"50 K": 49, "100 K": 47, "200 K": 34, "298 K": 13, "600 K": -92, "1000 K": -288}, "vibrational_entropy_J_per_K_mol_atoms": {"50 K": 1.8, "100 K": 6.7, "200 K": 16.7, "298 K": 24.7, "600 K": 40.7, "1000 K": 53.1}, "isochoric_heat_capacity_J_per_K_mol_atoms": {"50 K": 4.2, "100 K": 10.4, "200 K": 18.2, "298 K": 21.4, "600 K": 24.0, "1000 K": 24.6}, "isochoric_specific_heat_at_298_K_J_per_g_K": 0.425, "mean_on_site_force_constant_N_per_m": {"Ge": 199, "Si": 208}, "rms_displacement_along_one_axis_at_298_K_Å": {"Ge": 0.078, "Si": 0.078}, "rms_displacement_along_one_axis_at_0_K_Å": {"Ge": 0.04, "Si": 0.048}, "rms_displacement_by_axis_at_298_K_Å": {"Ge": {"a": 0.079, "b": 0.078, "c": 0.078}, "Si": {"a": 0.078, "b": 0.079, "c": 0.078}}}, "measured": ["Measured on Si0.5Ge0.5 (diamond-type random alloy, Fd-3m): highest zone-centre phonon 490 cm⁻¹ (film, 300 K, Raman scattering)."], "structure": {"cell": {"a": 3.922, "b": 3.927, "c": 5.549}, "sites": [["Ge", "2e", 0.25, 0, 0.1306], ["Si", "2f", 0.25, 0.5, 0.38]], "relaxed_in": "r²SCAN", "starting_structure": "a calculated one from the Alexandria database"}, "ground_state": {"method": "r²SCAN", "program": "dft", "energy_above_hull_meV_per_atom": 10, "magnetic_order": "none"}, "notes_on_the_results": {"notes": ["For the interpolation, each force constant, apart from the dipoles' part, which is summed by Ewald's method, is shared among its pair's periodic images, with weights that fall as the seventh power of their distance, and the shares are then adjusted to meet Born and Huang's conditions of rotational invariance and zero stress. That leaves the modes at the superlattice's own wavevectors as they were calculated.", "The optical frequencies at Γ are without the shift of the longitudinal modes, which takes none above the highest.", "The zone's boundary is listed only where a wave doubles the cell. The softest mode there has 100% of its kinetic energy on Ge, and moves the atoms mostly along a. Ge moves furthest.", "The dispersion's lines are in the reciprocal axes of the conventional cell, and run from Γ up to the wave that doubles the primitive cell. A point with * is interpolated, which is least sure for the lowest branches, and can make a real mode imaginary, or an imaginary one real. At ζ = 0 the longitudinal modes have their shift for that direction.", "The remaining notes are on the crystal's structure and ground state.", "At its size, the gap in r²SCAN is typically 20 to 40% too narrow, by our tests, and can be under half the real one."]}, "run_times": {"this_property": ["r²SCAN single point, 7 runs (4 atoms, 576 k-points): 11 to 25 s each on 4 vCPUs (AMD EPYC), summing to 2.4 min.", "r²SCAN single point, 21 runs: from 7 s (8 atoms, 288 k-points) to 20 s (16 atoms, 144 k-points) on 16 vCPUs (AMD EPYC), summing to 4.3 min.", "r²SCAN DFPT permittivity and Born charges with their ground state (4 atoms, 240 k-points, 1,470-point k-mesh for the density and further k-points of its own for the field's response): 64 s on 4 vCPUs (AMD EPYC).", "phonopy, phonon spectrum and thermal properties from given force constants (4 atoms): 2 s on 4 vCPUs (Intel Xeon).", "phonopy, phonon spectrum and thermal properties from given force constants (4 atoms): 2 s on 1 vCPU (Intel Xeon).", "phonopy, phonon density of states from given force constants (4 atoms): 1 s on 1 vCPU (Intel Xeon).", "phonopy, phonon dispersion from given force constants (4 atoms): 1 s on 1 vCPU (Intel Xeon).", "Together these used 84 vCPU-minutes."]}}